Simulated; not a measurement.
{"formula": "Sr2Ca2P2O", "space_group": "I4/mmm", "property": "band gap", "method": {"name": "HSE06, without phonons or spin–orbit coupling, but for the values that name the coupling", "program": "dft", "known_error": "In our tests on 150 semiconductors to which it gave 1 to 4 eV, HSE06 missed the measured gap by 0.3 eV on average, and was up to about 1 eV too narrow in ionic ones."}, "notes": ["Coordinates of k are in the reciprocal axes of the conventional cell."], "values": {"band_gap_eV": 1.88, "gap_type": "direct", "valence_top_at": "zone-boundary point k = (0, 0, 1)", "conduction_bottom_at": "zone-boundary point k = (0, 0, 1)", "least_direct_gap_eV": 1.88, "band_gap_with_spin_orbit_eV": 1.85}, "structure": {"cell": {"a": 4.56, "c": 15.808}, "sites": [["Sr", "4e", 0, 0, 0.1716], ["Ca", "4c", 0, 0.5, 0], ["P", "4e", 0, 0, 0.369], ["O", "2a", 0, 0, 0]], "relaxed_in": "r²SCAN", "starting_structure": "a calculated one, made by putting other elements into a structure from the Materials Project or the Crystallography Open Database and relaxing it with the learned potential PET-OMat"}, "ground_state": {"method": "r²SCAN", "program": "dft", "energy_above_hull_meV_per_atom": 0, "band_gap_eV": 1.51, "magnetic_order": "none"}, "notes_on_the_results": {"notes": ["The gap with spin–orbit coupling is HSE06's, less the 0.03 eV that the coupling takes from the gap in r²SCAN on this structure."]}, "run_times": {"this_property": ["HSE06 single point with band energies (7 atoms, 75 k-points, bands at 1 k-point): 16 s on 16 vCPUs (AMD EPYC).", "r²SCAN+SOC single point with band energies (7 atoms, 75 k-points, with a search for the band edges over many further k-points): 7 s on 16 vCPUs (AMD EPYC).", "Together these used 6.1 vCPU-minutes.", "Of these, the runs added for a study of the band edges with spin–orbit coupling (methods run: r²SCAN+SOC) used 1.9 vCPU-minutes.", "A calculation may also rest on runs that weren't added for it."]}}